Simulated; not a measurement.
{"material": "amorphous SiO₂/largely crystalline HfO₂ with an oxide layer of Th, at 3.6×10¹⁴ cations/cm²", "family": "thinner and thicker dipole layers between amorphous silica and largely crystalline hafnia", "design": {"dopant": "Th", "codopant": null, "share": 50, "cations": 4}, "added_cations_1e14_per_cm2": {"Th": 3.63}, "method": "Learned potentials made this structure. NEP89 quenched the two films, and PET-MAD relaxed them, and then, with every mass set to 25 u, melted the middle of the stack at 5000 K, held it at 3200 K for 4.5 ps, cooled it to 1400 K in 9 ps and then to 100 K, and relaxed it. r²SCAN at 500 eV (PAW, Γ point, dipole correction) then relaxed it for up to 12 steps, towards 0.12 eV/Å. Atoms tagged 0 stayed where the potentials put them, and those tagged 2 moved as one body. The undoped stacks' and crystalline oxides' values were calculated beforehand in the DFT code, with the same PAW files. A threshold shift is the vacuum step of a blank, which is the same stack with a layer of HfO₂, less this stack's. The blank's layer has as many cations as this one. What HSE06 adds to the blank is taken from a blank with eight. No cell was tested for whether bonds still join the silica to the hafnia.", "check_against_measurements": "At this dose the method failed its check. With La, Al and Y, mean shifts from the blank were 0.165 V off, where predicting no shift gives 0.166, though the three came out in the measured order. From the stack with no layer, which wasn't the check's zero, they were 0.05 V off. The measured values were interpolated or scaled from other doses, and the other elements and quantities are unchecked at this one. No measured shift was compared for Th.", "limits": "There is no silicon channel, gate metal or fixed charge, and the layer was put at the interface by hand. The potentials have no explicit long-range electrostatics. PET-MAD's energies favour large dipoles more than r²SCAN's do, so it probably exaggerates differences between layers. The slab's free faces can set its gap. The melt's height is fixed by an assumed volume for each oxide, which the added thickness mostly repeats.", "note": "This is one small glass. Its step scatters from glass to glass by 0.6 to 1.2 V, depending on the layer, so only the mean of many is a prediction. A state's shares are as the DFT code divides it among the atoms, and another division would give other shares.", "zero_of_the_shifts": "The blank only adds HfO₂ to HfO₂, which should shift nothing, yet its vacuum step lies 0.21 ± 0.05 V from that of the stack with no layer, for an unknown cause. So the zero of these shifts is unsure by about that much, and those from the blank were mostly more negative than the measured ones.", "threshold_shift_of_all_cells_V": {"mean": -0.391, "standard_error": 0.071, "cells": 128, "mean_from_the_stack_with_no_layer": -0.178}, "r2SCAN": {"vacuum_step_hafnia_less_silica_eV": -1.231, "slab_gap_eV": 4.235, "highest_filled_state_shares": {"O": 0.95, "Si": 0.0, "Hf": 0.04, "Th": 0.01}, "lowest_empty_state_shares": {"O": 0.4, "Si": 0.0, "Hf": 0.59, "Th": 0.0}, "threshold_shift_V": -1.085, "largest_force_left_eV_per_angstrom": 0.084, "dopants": {"Th": {"effective_coordination_number": 5.73, "oxygen_bond_angstrom": 2.331, "share_of_its_oxygens_on_Si": 0.22, "share_of_its_oxygens_on_Hf": 0.78}}, "Si_O_Si_bridges": 45, "oxygens_on_one_Si": 7, "O_O_bonds": 0}, "structure_from_the_learned_potentials": {"cell_angstrom": [10.5, 10.5, 28.0], "elements": "O O Si O Si O O O O O Si Si O O O O O O O Si O O Si O O O O O Si O O O O Si O Si O Si O O Si O O O Si O O O Si O Si Si Si Si Si O O O O O O O O O Si Si Si Si O Si O Si Hf O O O Hf Hf O O O O O O Hf Hf O O O O O O O O O O O O O O O Hf Hf O O Hf Hf O O Hf Hf O O O Hf O O Hf Hf Hf O Hf O O O O O Hf O O Hf Hf O Hf O O O O Hf Hf O O Hf Hf Th O Th O Th O O O Th O O O", "tags": "000100110111100000111011001101010000010101100100101111111100111110000000112212212121222121111221222222112111122221221122112121122211211112121112111111111111", "positions_angstrom": [[3.497, 2.172, 6.184], [4.709, 10.22, 8.511], [0.591, 2.062, 8.546], [7.418, 2.554, 9.172], [2.102, 1.363, 6.194], [1.678, 7.81, 5.086], [0.481, 2.234, 10.163], [3.684, 5.452, 10.061], [9.574, 1.588, 8.202], [8.28, 0.466, 10.478], [7.005, 4.025, 9.603], [9.452, 5.227, 11.234], [5.863, 4.12, 10.712], [1.025, 2.388, 5.528], [9.637, 4.157, 6.277], [4.038, 8.484, 5.738], [7.383, 0.137, 8.153], [5.687, 0.768, 6.344], [4.708, 7.751, 10.725], [4.464, 4.66, 11.256], [10.35, 6.04, 10.15], [10.448, 8.305, 8.819], [4.496, 1.031, 9.469], [8.269, 4.662, 10.331], [1.365, 6.654, 7.466], [8.922, 6.267, 7.897], [8.25, 7.646, 10.098], [2.305, 7.735, 9.734], [2.509, 8.99, 5.844], [8.815, 9.114, 12.273], [2.26, 10.498, 5.319], [3.071, 1.194, 10.285], [4.19, 7.248, 8.115], [8.236, 1.189, 9.021], [9.948, 6.637, 5.551], [6.011, 10.142, 7.485], [7.526, 5.428, 5.857], [3.756, 7.029, 9.649], [5.747, 3.474, 6.259], [4.17, 8.086, 13.363], [4.978, 2.168, 6.798], [8.91, 6.367, 12.285], [10.072, 3.968, 12.066], [4.911, 2.234, 8.441], [9.001, 5.64, 6.406], [6.654, 7.596, 12.322], [5.216, 6.1, 6.219], [1.629, 1.094, 7.742], [0.171, 2.41, 11.747], [0.963, 3.523, 7.906], [5.055, 7.35, 12.266], [9.475, 7.058, 9.19], [6.927, 0.199, 14.764], [3.894, 1.696, 11.678], [8.142, 7.724, 11.725], [4.683, 5.74, 12.468], [10.165, 8.042, 17.249], [1.472, 2.292, 12.6], [6.573, 4.87, 8.312], [2.074, 9.091, 7.397], [7.269, 0.476, 13.154], [5.314, 1.247, 10.889], [9.626, 1.331, 12.384], [3.71, 1.185, 13.167], [8.455, 0.24, 12.079], [6.244, 4.941, 6.704], [4.938, 7.596, 6.746], [1.471, 7.997, 8.392], [6.199, 8.6, 7.019], [1.042, 6.544, 5.868], [1.518, 5.007, 5.584], [0.704, 3.779, 6.303], [10.239, 9.394, 18.734], [4.38, 2.551, 18.308], [6.499, 6.51, 21.099], [9.999, 3.987, 20.909], [6.317, 2.985, 19.053], [8.249, 5.394, 21.391], [8.245, 9.274, 22.845], [9.328, 3.146, 16.796], [6.499, 3.985, 20.907], [8.344, 10.163, 19.227], [2.998, 6.509, 21.1], [10.195, 6.541, 14.749], [4.748, 5.395, 21.391], [1.247, 0.147, 21.377], [8.252, 6.835, 22.911], [6.466, 1.023, 17.845], [9.998, 1.266, 21.091], [8.323, 10.365, 15.671], [8.299, 2.5, 18.977], [5.075, 6.58, 15.762], [3.213, 1.748, 16.031], [4.746, 9.274, 22.849], [4.749, 6.834, 22.914], [1.229, 5.215, 19.26], [6.496, 9.238, 20.895], [4.747, 4.021, 22.86], [9.999, 6.512, 21.089], [4.746, 1.579, 22.906], [9.999, 9.241, 20.893], [6.499, 7.984, 22.481], [3.428, 5.498, 15.293], [1.363, 0.032, 19.252], [2.998, 9.235, 20.895], [2.558, 2.584, 14.256], [9.82, 4.021, 18.664], [0.849, 2.164, 15.324], [10.421, 5.249, 17.105], [1.247, 5.395, 21.39], [9.999, 7.982, 22.476], [1.249, 4.021, 22.862], [1.248, 1.578, 22.908], [2.422, 7.249, 15.866], [2.998, 7.984, 22.482], [2.998, 1.262, 21.089], [1.832, 4.542, 14.434], [5.19, 2.278, 16.244], [9.998, 2.728, 22.489], [6.498, 2.727, 22.487], [2.887, 5.106, 17.164], [1.488, 1.267, 17.015], [8.247, 4.02, 22.863], [6.393, 3.765, 17.261], [2.997, 3.985, 20.906], [4.674, 10.467, 19.364], [4.765, 8.361, 17.938], [4.747, 0.146, 21.375], [1.244, 6.834, 22.911], [6.498, 1.262, 21.093], [8.371, 1.439, 17.05], [2.97, 3.946, 18.802], [8.248, 1.579, 22.909], [3.09, 9.284, 18.771], [1.548, 7.965, 18.919], [4.85, 4.987, 19.271], [7.345, 8.18, 17.607], [1.247, 9.273, 22.848], [1.265, 6.658, 17.442], [8.248, 0.148, 21.376], [7.124, 1.908, 15.394], [8.243, 5.214, 19.182], [6.428, 9.623, 18.701], [2.998, 2.728, 22.485], [4.313, 8.803, 15.454], [5.325, 0.406, 15.329], [8.633, 7.946, 15.486], [7.876, 5.917, 15.957], [9.979, 4.483, 15.03], [3.729, 3.351, 11.825], [6.585, 8.967, 14.78], [10.147, 0.409, 17.38], [6.383, 6.11, 17.6], [2.592, 9.958, 16.971], [1.341, 2.766, 18.337], [4.372, 3.693, 14.984]]}, "structure_after_r2SCAN": {"cell_angstrom": [10.5, 10.5, 28.0], "elements": "O O Si O Si O O O O O Si Si O O O O O O O Si O O Si O O O O O Si O O O O Si O Si O Si O O Si O O O Si O O O Si O Si Si Si Si Si O O O O O O O O O Si Si Si Si O Si O Si Hf O O O Hf Hf O O O O O O Hf Hf O O O O O O O O O O O O O O O Hf Hf O O Hf Hf O O Hf Hf O O O Hf O O Hf Hf Hf O Hf O O O O O Hf O O Hf Hf O Hf O O O O Hf Hf O O Hf Hf Th O Th O Th O O O Th O O O", "tags": "000100110111100000111011001101010000010101100100101111111100111110000000112212212121222121111221222222112111122221221122112121122211211112121112111111111111", "positions_angstrom": [[3.497, 2.172, 6.184], [4.709, 10.22, 8.511], [0.591, 2.062, 8.546], [7.379, 2.526, 9.207], [2.102, 1.363, 6.194], [1.678, 7.81, 5.086], [0.646, 2.234, 10.142], [3.755, 5.466, 10.135], [9.574, 1.588, 8.202], [8.493, 0.437, 10.42], [7.102, 4.046, 9.588], [9.601, 5.156, 11.154], [6.079, 4.348, 10.775], [1.025, 2.388, 5.528], [9.637, 4.157, 6.277], [4.038, 8.484, 5.738], [7.383, 0.137, 8.153], [5.687, 0.768, 6.344], [4.84, 7.764, 10.635], [4.628, 4.737, 11.305], [10.467, 6.035, 10.099], [10.448, 8.305, 8.819], [4.561, 1.028, 9.48], [8.488, 4.558, 10.187], [1.365, 6.654, 7.466], [8.922, 6.267, 7.897], [8.321, 7.588, 10.116], [2.333, 7.727, 9.728], [2.509, 8.99, 5.844], [9.049, 9.078, 12.242], [2.26, 10.498, 5.319], [3.202, 1.217, 10.385], [4.19, 7.248, 8.115], [8.236, 1.189, 9.021], [9.948, 6.637, 5.551], [6.011, 10.142, 7.485], [7.526, 5.428, 5.857], [3.79, 7.031, 9.652], [5.747, 3.474, 6.259], [4.436, 8.29, 13.245], [4.978, 2.168, 6.798], [9.045, 6.271, 12.244], [10.254, 3.939, 12.005], [4.911, 2.234, 8.441], [9.001, 5.64, 6.406], [6.829, 7.624, 12.293], [5.216, 6.1, 6.219], [1.629, 1.094, 7.742], [0.48, 2.41, 11.744], [0.963, 3.523, 7.906], [5.234, 7.46, 12.176], [9.525, 7.029, 9.176], [7.531, 0.575, 14.631], [4.133, 1.693, 11.709], [8.324, 7.687, 11.736], [4.788, 5.868, 12.507], [11.004, 8.372, 17.059], [1.792, 2.52, 12.574], [6.573, 4.87, 8.312], [2.074, 9.091, 7.397], [7.634, 0.697, 12.98], [5.487, 1.226, 10.837], [10.088, 1.164, 12.291], [4.01, 1.198, 13.209], [8.798, 0.23, 11.985], [6.244, 4.941, 6.704], [4.938, 7.596, 6.746], [1.471, 7.997, 8.392], [6.199, 8.6, 7.019], [1.042, 6.544, 5.868], [1.518, 5.007, 5.584], [0.704, 3.779, 6.303], [11.072, 9.722, 18.514], [5.326, 2.962, 18.164], [7.38, 6.888, 20.839], [10.88, 4.365, 20.649], [7.32, 3.407, 18.782], [9.13, 5.773, 21.131], [9.126, 9.652, 22.585], [10.13, 3.598, 16.445], [7.38, 4.364, 20.647], [9.189, 10.493, 19.036], [3.879, 6.887, 20.84], [10.87, 7.118, 14.324], [5.629, 5.774, 21.131], [2.128, 0.525, 21.117], [9.133, 7.213, 22.651], [7.404, 1.432, 17.624], [10.879, 1.644, 20.831], [9.07, 10.787, 15.321], [9.262, 2.845, 18.651], [5.777, 6.883, 15.462], [3.903, 2.312, 16.045], [5.627, 9.653, 22.589], [5.63, 7.212, 22.654], [2.106, 5.61, 19.004], [7.377, 9.616, 20.635], [5.628, 4.399, 22.6], [10.88, 6.89, 20.829], [5.627, 1.957, 22.646], [10.88, 9.619, 20.633], [7.38, 8.362, 22.221], [4.129, 5.82, 14.929], [2.225, 0.412, 18.971], [3.879, 9.614, 20.635], [3.039, 2.815, 14.191], [10.701, 4.393, 18.363], [1.532, 2.106, 15.226], [11.205, 5.693, 16.838], [2.128, 5.773, 21.13], [10.88, 8.361, 22.216], [2.13, 4.399, 22.602], [2.129, 1.956, 22.648], [3.163, 7.564, 15.657], [3.879, 8.362, 22.222], [3.878, 1.64, 20.829], [2.412, 4.788, 14.345], [5.92, 2.724, 16.05], [10.879, 3.106, 22.229], [7.379, 3.106, 22.227], [3.727, 5.435, 16.899], [2.296, 1.542, 16.97], [9.128, 4.399, 22.603], [7.23, 4.179, 16.971], [3.878, 4.363, 20.646], [5.541, 10.819, 19.095], [5.574, 8.677, 17.665], [5.628, 0.524, 21.115], [2.124, 7.212, 22.651], [7.379, 1.64, 20.833], [9.24, 1.864, 16.688], [3.841, 4.301, 18.53], [9.129, 1.957, 22.649], [3.97, 9.603, 18.545], [2.403, 8.341, 18.719], [5.682, 5.472, 19.004], [8.193, 8.537, 17.41], [2.128, 9.652, 22.588], [2.126, 6.978, 17.279], [9.129, 0.527, 21.116], [7.816, 2.272, 15.134], [9.038, 5.501, 18.919], [7.309, 10.027, 18.445], [3.879, 3.106, 22.225], [4.959, 9.158, 15.246], [5.965, 0.812, 15.246], [9.442, 8.475, 15.329], [8.685, 6.373, 15.651], [10.506, 5.103, 14.743], [4.052, 3.363, 11.895], [7.23, 9.341, 14.736], [10.889, 0.706, 17.172], [7.088, 6.502, 17.287], [3.452, 10.297, 16.746], [2.118, 3.167, 18.176], [5.076, 4.023, 14.723]]}, "run_times": ["melt and quench of 2 cells with the learned potential PET-MAD, 64 runs (156 atoms): 2,173 to 4,870 s each on 4 vCPUs (AMD EPYC, Intel Xeon).", "r²SCAN relaxation, 128 runs (156 atoms): 116 to 802 s each on 16 vCPUs (AMD EPYC, Intel Xeon).", "HSE06 single point, 4 runs (156 atoms): 356 to 681 s each on 16 vCPUs (AMD EPYC, Intel Xeon)."]}